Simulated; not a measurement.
{"formula": "HfZr8", "space_group": "I4/mmm", "property": "optical response and colour of a metal", "method": {"name": "r²SCAN", "program": "dft", "known_error": "In our tests on 21 metals, its reflectance near 633 nm missed the measured one by 4 percentage points in the median, but by 19 to 28 in copper, TiN and AuAl₂, and in an earlier test by 38 in VN."}, "notes": ["The spectrum is that of independent particles, without local fields or spin–orbit coupling. The free electrons' damping isn't calculated, but taken as 0.1 eV. The transitions between bands are smeared by 0.1 eV, and their lifetimes, which would smooth peaks and dips, are left out.", "A reflectance is a flat surface's at normal incidence, and the colour is that of its mirror reflection in daylight. They and ε are means over polarisations. The film is free-standing and has that mean ε, and the sunlight is AM1.5G. The sphere is far smaller than the wavelength, and a value for a range is a mean over photon energy.", "The lowest plasmon is taken as the first energy at which ε₁ rises through zero with an ε₂ under 2, or under 5 if that zero is sharp. The strongest peak of energy loss can lie far higher. Over 8 eV ε₁ often grazes zero, so the plasmon can be many eV wide, and another zero could have counted. Its energy hasn't been tested against measurement."], "values": {"unscreened_plasma_energy_of_free_electrons_eV": 5.59, "least_unscreened_plasma_energy_over_polarisations_eV": 5.52, "polarisation_of_plasmon_and_onset": "none, as they are those of the mean ε", "lowest_plasmon_eV": 8.1, "interband_onset_eV": null, "reflectance_percent": {"450 nm": 51, "550 nm": 53, "633 nm": 58, "650 nm": 59}, "permittivity_at_633_nm": {"ε1": -5.1, "ε2": 17}, "interband_ε2": {"0.5 eV": 25, "0.75 eV": 31, "1 eV": 30, "1.25 eV": 28, "1.5 eV": 26, "2 eV": 17, "3 eV": 16, "5 eV": 7.1}, "plasmonic_quality_−ε1/ε2_at_633_nm": 0.29, "colour_CIELAB": {"L*": 79, "a*": 2, "b*": 3, "C*": 3}, "sunlight_absorbed_by_an_opaque_piece_percent": 36, "daylight_through_a_10_nm_film_percent": 26, "width_of_hyperbolic_range_eV": 0.0, "absorption_of_a_small_sphere_in_water_um2_per_um3": {"400 to 700 nm": 16, "700 to 1350 nm": 4.9}, "mean_interband_ε2_from_800_to_2500_nm": 29}, "structure": {"cell": {"a": 9.605, "c": 4.539}, "sites": [["Hf", "2a", 0, 0, 0], ["Zr", "8h", 0.3351, 0.3351, 0], ["Zr", "8i", 0.3319, 0, 0]], "relaxed_in": "r²SCAN", "starting_structure": "a calculated one from the Alexandria database"}, "ground_state": {"method": "r²SCAN", "program": "dft", "energy_above_hull_meV_per_atom": 82, "magnetic_order": "none"}, "notes_on_the_results": {"notes": ["The free electrons' plasma energy is 5.59 eV (5.5 across c and 5.7 along c). With the transitions between bands, the lowest plasmon lies at 8.10 eV, where the mean ε₁ rises through zero and ε₂, with the free electrons' part, is 1.6.", "The mean ε₂ of the transitions between bands is already over 1 at 0.3 eV, the lowest energy that is looked at, so no onset is given. A clear window, in which it stays under 1 just above the plasmon, is looked for only where the plasmon lies under 5 eV.", "The absorption of a small sphere of it in water has no strong, clear peak between 0.5 and 5 eV, but rises to 64 μm² per μm³ by 5 eV. The sphere's plasmon needs ε₁ near −3.5 and a small ε₂.", "The remaining notes are on the crystal's structure and ground state.", "Another structure of this formula, one built by analogy with a form of HfZr₂Zn₆, in space group P6/mmm, lies 81 meV per atom below the crystal."]}, "run_times": {"this_property": ["r²SCAN single point with independent-particle optics (9 atoms, 320 k-points, 80-point k-mesh for the optics, 169 bands, k·p interpolation between the k-points): 1.9 min on 4 vCPUs (Intel Xeon)."]}}